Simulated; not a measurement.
{"fragment": "SiH2I", "formula": "SiH2I", "covered_by": "iPr-dad*, 1 in the cell, or 0.6 a nm²", "abbreviations": {"iPr-dad": "1,4-diisopropyl-1,4-diazabutadiene, C8H16N2"}, "face": "CoSi(100)", "about": "Part of a network of reactions for the thermal atomic layer deposition of CoSi on itself. The slab was cut from the crystal at rev-vdW-DF2's lattice (a = 4.419 Å), and is 7.5 Å thick, with its lowest 50% of atoms held and Co and Si outermost. In rev-vdW-DF2 it had the lowest surface energy, by only 1 to 3%, of 29 endings of 6 low-index faces that aren't polar, each in its smallest cell, at chemical potentials midway between those of the film's equilibria with its two neighbouring solids. In rev-vdW-DF2's tests of this slab with Cl, CO and an adatom, a finer k-mesh than the energies' moved an energy of adsorption by up to 0.008 eV (0.5%), a wider cell (where the site was the same) by 0.005 eV (0.3%), and more held layers by 0.01 eV (0.7%), where the percentages are of those energies' mean size. The clean slab has no moment in rev-vdW-DF2, but r²SCAN+rVV10 has a magnetic state that is 20 meV an atom lower, which isn't used.", "method": "Plane-wave PAW DFT in our DFT code. rev-vdW-DF2 made the structures and vibrations, from starts that learned potentials proposed, and r²SCAN+rVV10, optB88-vdW and RPBE are single points on those structures. optB88-vdW is close kin to rev-vdW-DF2, so their agreement shows little. RPBE has no dispersion, so it binds large fragments too weakly, to the slab and to each other. A star marks what is adsorbed. Energies are electronic, with no zero-point energy unless they say so. PET-MAD ran with D3 dispersion. The slab is Co64Si64, with its lowest 64 atoms held, in a cell of 1.56 nm² by 25 Å, with a dipole correction. Its k-mesh is 2×2 shifted for structures and 2×2 shifted for energies, which are extrapolated from a Gaussian smearing of 0.2 eV. Each energy had a search for lower electronic states. rev-vdW-DF2's also tested for a magnet, and the other methods have spin only where it found one. In a bond or a structure the slab's atoms are marked (s) and the layer's (l), and z is from the slab's highest atom under the layer alone. Atoms count as bonded within 1.22 times the sum of their covalent radii plus 0.1 Å, and hollows of different stacking aren't told apart. Wavenumbers are with the slab held still, so by the reduced mass the stretch of a bond to one of its atoms is too low, by up to about half where that atom is much the lighter. The layer is held still too, so the stretch of a heavy atom's bond to one of its light atoms can be several times too low. The layer's copies are spectators, and whatever the equation names is added to them. Every structure has that same count, which stay whole on the slab but are arranged anew, and its energy is taken against the layer alone, as its own search arranged it, which needn't be the lowest way. What is added can squeeze the spectators into the rest of a small cell, which can cost more than on a wide face at this coverage. Only a metal atom that is added, bare or in a complex, may bond to spectators, and not if one of its ligands is their like. Any other bond to one counts as another species, and so as another step. Whether such a layer would form, or last at a process's temperature, isn't tested here.", "the_layer_alone_in_rev-vdW-DF2": {"copies_by_their_bonds": {"C to 1 Co; C to 1 Co and 1 Si; N to 1 Co and 1 Si; N to 1 Si": 1}}, "known_errors": ["Against 9 binding energies of H, O and small molecules on Ru, Rh and Ir, derived from measurements, the mean absolute error was 0.33 eV (29% of the mean size) in rev-vdW-DF2, 0.49 (43%) in r²SCAN+rVV10, 0.33 (29%) in optB88-vdW and 0.29 (25%) in RPBE. In rev-vdW-DF2, all of them were too strong. RPBE's error is mostly that of NH₃ and two alkanes, which it binds too weakly or not at all. In rev-vdW-DF2, 7 differences between them of over 0.2 eV (0.61 on average) were 25% off, and 100% had the right sign. So rev-vdW-DF2 missed our pass mark (0.2 eV and 25%, with differences under 50% off and 85% right in sign). Trends between faces are barely tested. No measured case had a halogen, a precursor or a large ligand, or was on Mo or a compound.", "That check is of clean faces. Among spectators only two values were checked, water's binding among O on Ru and CO's barrier to burning among O on Rh (with 0.44 of a layer, against the measured 0.5), and the mean absolute error was 0.18 eV (20% of the mean size) in rev-vdW-DF2, 0.33 (37%) in r²SCAN+rVV10, 0.18 (21%) in optB88-vdW and 0.27 (30%) in RPBE. These are too few for a pass.", "A lower arrangement may exist. A fragment that is no step's reactant has seldom had such a start.", "Of 161 random states and tops on covered faces, a search twice as long from another seed found one lower by over 0.1 eV for 29 (18%), by 1.12 eV at most, and only a higher one for 25. It found one for 1 of the 2 that had none.", "In 14 random cases with no spin in the narrower cells, VASP's r²SCAN+rVV10 gave the saddles' heights over their two ends within 0.008 eV of this program's on average (1.0% of their mean size), and 0.04 eV at worst."], "search": "The learned potential PET-MAD relaxed 72 starts, and then 32 changes to the lowest. Some were set aside, as it broke up (5 starts). Another learned potential relaxed the lowest again. DFT relaxed 4 of the proposed structures.", "reaction": "SiH4(g) + HI(g) → SiH2I* + 1.5 H2(g)", "its_energy_eV": {"covered": {"rev-vdW-DF2": -2.88, "r²SCAN+rVV10": -3.17, "optB88-vdW": -2.7, "RPBE": -1.7, "range": "1.47 eV, 56% of their mean size (0.47 eV without RPBE)", "signs": "agree"}, "clean": {"rev-vdW-DF2": -2.73, "r²SCAN+rVV10": -3.03, "optB88-vdW": -2.54, "RPBE": -1.78}}, "rise_from_the_clean_face_eV": {"rev-vdW-DF2": -0.14, "r²SCAN+rVV10": -0.15, "optB88-vdW": -0.16, "RPBE": 0.08, "range": "0.24 eV, 181% of their mean size (0.02 eV without RPBE)", "signs": "differ, but only by RPBE's"}, "in_rev-vdW-DF2": {"bonded": "Si to 2 Co and 2 Si; H to 1 Co; I to 1 Co and 1 Si", "bonded_on_the_clean_face": "Si to 2 Co and 2 Si; H to 1 Co; I to 1 Co and 1 Si", "bonds_to_the_slab_Å": {"Si1–Co(s)": [2.22, 2.27], "Si1–Si(s)": [2.62, 2.87], "H3–Co(s)": [1.58], "I4–Co(s)": [2.64], "I4–Si(s)": [3.09]}, "own_bonds_Å": {"Si1–H2": 1.5, "Si1–H3": 1.75, "Si1–I4": 2.79}, "bader_charge_e": -0.05, "bader_charges_e": {"Si1": 1.33, "H2": -0.63, "H3": -0.4, "I4": -0.35}, "work_function_eV": {"the_layer_alone": 3.91, "with_it": 3.99}, "wavenumbers_cm-1": "41 70 99 177 226 330 453 603 673 870 1653 2118", "moment_of_the_cell_μB": {"the_layer_alone": 0.19, "with_it": 0}, "to_the_nearest_spectators_Å": ["H2–H(l) 2.39"], "structure_Å": "Si1 0.00 0.00 1.33; H2 0.28 -0.77 2.59; H3 -1.68 0.44 1.57; I4 0.95 2.39 2.43; Co(s) 0.72 -0.36 -0.79; Si(s) -0.35 1.86 -0.82; Si(s) -0.89 -2.02 -0.08; Co(s) -1.77 0.21 0.01; Si(s) 2.35 1.18 -0.05; Co(s) 1.28 3.26 -0.04; H(l) 2.01 -2.41 2.52"}, "notes": ["Some of the clean face's values are from a cell of another width."], "notes_on_the_results": {"doubts": ["The layer alone has a moment, but r²SCAN+rVV10 would make the whole slab a magnet. So that method ran without spin, and its energy includes rev-vdW-DF2's change with spin, of -0.00 eV."]}, "run_times": ["a search for a fragment's layers with the learned potential PET-MAD (284 atoms): 8,229 s on 16 vCPUs (AMD EPYC).", "anneals by molecular dynamics, and relaxations with a learned potential, and not DFT (154 atoms): 117 s on one shared H100.", "relaxations with a learned potential, and not DFT, 2 runs (154 to 158 atoms): 3 s each on one shared H100.", "rev-vdW-DF2 relaxation of a slab in our DFT code, 9 runs (154 to 158 atoms): 252 to 691 s each on 16 vCPUs (AMD EPYC).", "rev-vdW-DF2 single point on a slab in our DFT code, with a search for lower electronic states, 5 runs (154 to 158 atoms): 78 to 3,207 s each on 16 vCPUs (AMD EPYC, Intel Xeon).", "a search for a fragment's poses with the learned potential PET-MAD (132 atoms): 413 s on 16 vCPUs (Intel Xeon).", "a search for a fragment's poses among spectators with the learned potential PET-MAD (158 atoms): 872 s on 16 vCPUs (Intel Xeon).", "r²SCAN+rVV10 single point on a slab in our DFT code, with a search for lower electronic states, 2 runs (154 to 158 atoms): 317 to 809 s each on 16 vCPUs (Intel Xeon).", "optB88-vdW single point on a slab in our DFT code, with a search for lower electronic states, 2 runs (154 to 158 atoms): 69 to 1,054 s each on 16 vCPUs (AMD EPYC, Intel Xeon).", "RPBE single point on a slab in our DFT code, with a search for lower electronic states, 2 runs (154 to 158 atoms): 43 to 1,480 s each on 16 vCPUs (AMD EPYC, Intel Xeon).", "rev-vdW-DF2 force constants of an adsorbate by finite differences in our DFT code (158 atoms): 628 s on 16 vCPUs (AMD EPYC)."]}